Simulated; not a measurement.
{"formula": "Sc6Ni2N", "space_group": "P2_1/c", "property": "relaxed structure and formation energy", "method": {"name": "r²SCAN", "program": "dft", "known_error": "On alloys and other crystals with few anions or none in our tests, it missed measured formation enthalpies by 0.05 eV per atom and volumes by 1.5% on average. Its competing phases and elements may have used any of our builds. Put on one zero, their energies agreed within 0.13 meV per atom in nine of ten, but about one magnetic run in fifty ended in another state."}, "notes": ["A learned potential took the relaxation's first steps, and DFT finished it. No distortion of lower symmetry was looked for, except any that an order of spins or orbitals brings, so the crystal may be unstable against one.", "The hull is built from a list of measured and predicted phases of these elements, in the same method. Most of those were relaxed by a learned potential and then loosely by DFT, which in a few left the potential's cell as it was.", "In our tests the cohesive energies of 22 transition metals missed by 0.4 eV per atom on average, and a compound carries its elements' errors in proportion.", "The states at the Fermi level are averaged over about 0.1 eV.", "A label such as Sc1 counts that element's sites, in the structure's order.", "Our list of phases has no other structure of this formula, so none was compared."], "values": {"formation_energy_eV_per_atom": -0.695, "energy_above_hull_meV_per_atom": 21, "cohesive_energy_eV_per_atom": 4.95, "band_gap_eV": 0.0, "states_at_fermi_level_per_eV_per_atom": 1.06, "unenhanced_sommerfeld_coefficient_mJ_per_K2_per_mol_of_atoms": 2.5, "density_g_per_cm3": 4.12, "volume_Å3_per_atom": 17.96, "magnetic_order": "none", "dimensions_of_bonding": 3, "is_polar": false, "nearest_neighbours_Å": {"Sc–N": 2.2, "Sc–Ni": 2.55}, "neighbours": {"Sc1": "1 N at 2.22 Å, 2 Ni at 2.57 and 2.59 Å and 10 Sc at 3.09 to 3.55 Å [1 more Ni at 3.51 Å]", "Sc2": "1 N at 2.22 Å, 3 Ni (1 at 2.59, 1 at 2.80 and 1 at 3.11 Å) and 10 Sc at 3.10 to 3.49 Å", "Sc3": "1 N at 2.20 Å, 3 Ni (1 at 2.55, 1 at 2.84 and 1 at 3.02 Å) and 10 Sc at 3.09 to 3.43 Å", "Ni": "8 Sc at 2.55 to 3.11 Å", "N": "6 Sc (2 at 2.20 and 4 at 2.22 Å) [NSc₆ octahedron]"}, "lowest_mixture_of_other_formulas": [{"formula": "Sc2Ni", "space_group": "Pnma", "share_of_atoms": 0.4, "formation_energy_eV_per_atom": -0.337, "structure_is_by_analogy": true}, {"formula": "Sc3Ni", "space_group": "Pnma", "share_of_atoms": 0.356, "formation_energy_eV_per_atom": -0.257, "structure_is_by_analogy": true}, {"formula": "Sc6N5", "space_group": "C2/m", "share_of_atoms": 0.244, "formation_energy_eV_per_atom": -2.002, "structure_is_from": "Alexandria"}], "energy_above_that_mixture_meV_per_atom": 21}, "structure": {"cell": {"a": 5.946, "b": 6.205, "c": 10.548, "beta": 123.86}, "sites": [["Sc", "4e", 0.1372, 0.0341, 0.2425], ["Sc", "4e", 0.2436, 0.7011, 0.0558], ["Sc", "4e", 0.3562, 0.1891, 0.0528], ["Ni", "4e", 0.2771, 0.0672, 0.7532], ["N", "2a", 0, 0, 0]], "relaxed_in": "r²SCAN", "before_relaxation": {"source": "a calculated one from the Alexandria database", "space_group": "P2_1/c", "cell": {"a": 5.981, "b": 6.253, "c": 10.523, "beta": 124.1}, "sites": [["Sc", "4e", 0.1396, 0.0312, 0.2439], ["Sc", "4e", 0.2421, 0.7008, 0.0547], ["Sc", "4e", 0.3563, 0.1887, 0.0529], ["Ni", "4e", 0.2773, 0.0695, 0.7524], ["N", "2a", 0, 0, 0]]}}, "notes_on_the_results": {"notes": ["The formation energy is relative to hcp Sc (ferromagnetic in r²SCAN, unlike the real metal; the moments lower that metal by about 40 meV per Sc atom), ferromagnetic fcc Ni and N₂ molecules.", "The relaxed crystal is itself among the listed phases, one from Alexandria.", "No lower state came from starting with parallel or opposed spins."]}, "run_times": {"relaxation_and_ground_state": ["The learned potential PET-OMat, first guess at the structure, which DFT may not use (18 atoms): 9 s on 4 vCPUs (AMD EPYC).", "r²SCAN single point (18 atoms, 36 k-points, spin-polarised): 62 s on 4 vCPUs (AMD EPYC).", "r²SCAN single point, 20 runs (18 atoms): from 12 s (150 k-points, light settings) to 51 s (150 k-points, spin-polarised, light settings) on 16 vCPUs (AMD EPYC), summing to 11 min.", "r²SCAN relaxation (18 atoms, 120 k-points, 8 steps): 26 s on 16 vCPUs (AMD EPYC).", "r²SCAN single point with band energies (18 atoms, 150 k-points, bands at 209 k-points): 15 s on 16 vCPUs (AMD EPYC).", "Together these used 3.2 vCPU-hours."]}}